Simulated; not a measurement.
{"formula": "Nb2VW", "space_group": "Fm-3m", "property": "orbital make-up of the electronic states", "method": {"name": "r²SCAN, with Löwdin's projections of the states", "program": "our DFT code", "known_error": "In our tests on 61 crystals, our DFT code and VASP agreed within 0.05 eV on a centre and 1 point on a share nine times in ten, but another choice of orbitals often changes a share by 10 to 60% of itself, and typically moves a centre by 0.1 eV, or by 0.3 for an early metal's d and 0.7 for a metal's p."}, "notes": ["Our DFT code projects the states on free atoms' orbitals, made orthogonal by Löwdin's method, and our own script averages over energy, so counts and shares are approximate.", "A shell's centre is the mean energy of the middle 80% of its filled states, over all its element's atoms, and its marks are the means around their 10% and 90% points. Its count includes its share of the bonds, so a formally empty shell has one too.", "Energies are from the Fermi level, and states are counted down to −17 eV. A shell may have gaps between its marks, so its centre is a mean and needn't be a level. Weight in a distant band can pull a mark far out, and the centre too.", "Densities of states are of both spins, and are converged to about 5%, except beside narrow peaks and in dips. Those at the Fermi level are averaged over about 0.1 eV, so beside a steep edge they take in its tail.", "The rest of the states lies in shells that aren't named, such as most elements' outer s, or in no orbital, as between the atoms. Most metals' empty p shells aren't projected on, so their neighbours' counts and shares take in part of that weight.", "These states are calculated without spin–orbit coupling, which would split W 5d.", "The remaining notes are on the crystal's structure and ground state.", "r²SCAN can give a metal moments that are too large, or that the real one lacks, and can choose the wrong order."], "caution": "The crystal's structure or ground state is in some doubt; see the notes after the results.", "values": {"filled_shells": {"Nb 4d": {"electrons_per_atom": 4.3, "centre_eV": -2.1, "lower_mark_eV": -3.8, "upper_mark_eV": -0.6}, "V 3d": {"electrons_per_atom": 3.8, "centre_eV": -1.53, "lower_mark_eV": -3.3, "upper_mark_eV": -0.4}, "W 5d": {"electrons_per_atom": 5.0, "centre_eV": -2.04, "lower_mark_eV": -3.6, "upper_mark_eV": -0.6}}, "states_at_the_fermi_level_per_eV_per_atom": 0.94, "mean_states_per_eV_per_atom_in_ranges_from_the_fermi_level": {"−1.5 to 0 eV": 1.24, "−0.3 to 0 eV": 0.86, "0 to 0.3 eV": 0.97, "0 to 1.5 eV": 0.64}, "shares_at_the_fermi_level_percent": {"Nb 4d": 41, "V 3d": 29, "W 5d": 14, "the rest": 16}, "states_at_the_fermi_level_per_eV_per_atom_of_its_element": {"Nb 4d": 0.77, "V 3d": 1.1, "W 5d": 0.51}}, "structure": {"cell": {"a": 6.426}, "sites": [["Nb", "8c", 0.25, 0.25, 0.25], ["V", "4a", 0, 0, 0], ["W", "4b", 0.5, 0.5, 0.5]], "relaxed_in": "r²SCAN", "starting_structure": "a calculated one from the Alexandria database"}, "ground_state": {"method": "r²SCAN", "program": "our DFT code", "energy_above_hull_meV_per_atom": 55, "magnetic_order": "antiferromagnetic"}, "notes_on_the_results": {"notes": ["Within 1.5 eV of the Fermi level the density of states, per eV and atom and averaged over about 0.1 eV, is highest (1.68) at −0.90 eV. It stays above half of that from −2.23 to −0.23 eV, which reaches beyond those 1.5 eV. Within 1.5 eV of the Fermi level it is lowest (0.45) at +1.15 eV.", "The remaining notes are on the crystal's structure and ground state.", "In its magnetic order, a distortion strains the crystal by up to 0.3%, which is averaged out in the structure that is given."]}, "run_times": {"this_property": ["Our DFT code, r²SCAN single point with density of states (8 atoms, 9×9×9 k-mesh, 17×17×17 k-mesh for the density of states, spin-polarised): 32 s on 16 vCPUs (AMD EPYC)."]}}